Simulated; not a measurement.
{"formula": "K4BiPu3O12", "space_group": "P-1", "property": "relaxed structure and formation energy", "method": {"name": "r²SCAN+U (U = 1 eV on Pu)", "program": "dft", "known_error": "On 18 oxides and halides of Np and Pu in our tests, each left out of the fit of its elements' energies, it missed measured formation enthalpies by 0.04 eV per atom on average, but, partly against estimated enthalpies, it put some halides 0.05 to 0.27 too low."}, "notes": ["A learned potential took the relaxation's first steps, and DFT finished it. No distortion of lower symmetry was looked for, except any that an order of spins or orbitals brings, so the crystal may be unstable against one.", "The values with spin–orbit coupling rest on a further run, with no atom moved and the spins started along c. All the others leave it out. Without spin–orbit coupling, the formation energy of a compound of Pb or Bi is probably too low.", "The hull is built from a list of measured and predicted phases of these elements, in the same method. Most of those were relaxed by a learned potential and then loosely by DFT, which in a few left the potential's cell as it was.", "The energies of the metals with a U, and of O₂, F₂ and Cl₂, each have a shift that is fitted to measured formation enthalpies.", "The density takes Pu's mass number as 244.", "A label such as K1 counts that element's sites, in the structure's order.", "The crystal's structure is within 0.1 Å of space group I4/m.", "The formation energy is relative to bcc K, rhombohedral Bi, Pu's fitted energy and O₂'s fitted energy.", "Our list of phases has no other structure of this formula, so none was compared.", "The moments on plutonium are the spins alone, without the orbital moment, which opposes the spin and is usually as large or larger. The real moments on plutonium, and their order, may be quite different, or they may vanish.", "Plutonium has no stable isotope, so this crystal is radioactive.", "Its band edges weren't searched for again with spin–orbit coupling, so its gap with that may be too wide. Its two gaps alone don't show whether spin–orbit coupling has inverted the bands.", "The formation energy isn't corrected for spin–orbit coupling.", "In our tests on NpO₂ and PuO₂, the gap in r²SCAN+U was 0.9 to 1.4 eV too narrow (against the measured gaps in McCleskey et al., J. Appl. Phys. 113, 013515, 2013).", "With spin–orbit coupling a gap in r²SCAN+U is usually too narrow, unless the bands are inverted, so it needn't be nearer the real one than the gap without.", "r²SCAN+U can choose the wrong magnetic order, or give one to a crystal that really has none.", "With a U, an order of the f orbitals can distort a crystal far more than it really does."], "caution": "Some of these results are doubtful; see the notes after them.", "values": {"formation_energy_eV_per_atom": -2.413, "energy_above_hull_meV_per_atom": 33, "band_gap_eV": 1.06, "density_g_per_cm3": 6.81, "volume_Å3_per_atom": 15.73, "magnetic_order": "antiferromagnetic", "kind_of_order_is_decided_in_this_method": true, "net_moment_μB_per_formula_unit": 0.0, "band_gap_with_spin_orbit_eV": 0.67, "dimensions_of_bonding": 3, "is_polar": false, "nearest_neighbours_Å": {"Pu–O": 1.97, "Bi–O": 2.28, "K–O": 2.92}, "neighbours": {"K1, K2, K3 and K4": "12 O at 2.92 to 3.15 Å [KO₁₂ cuboctahedron]", "Bi": "6 O (2 at 2.28, 2 at 2.29 and 2 at 2.32 Å) [BiO₆ octahedron]", "Pu1 and Pu2": "6 O at 2.00 to 2.16 Å [PuO₆ octahedron]", "Pu3": "6 O (2 at 1.97, 2 at 2.20 and 2 at 2.25 Å) [PuO₆ octahedron, uneven bonds]", "O1, O4 and O5": "1 Pu at 1.97 to 2.01 Å, 1 Bi at 2.28 to 2.32 Å and 4 K at 2.93 to 3.15 Å", "O2, O3 and O6": "2 Pu at 2.04 to 2.25 Å (173 to 178° apart) and 4 K at 2.92 to 3.14 Å"}, "shortest_distances_of_other_pairs_Å": {"K–Bi": 3.7, "K–Pu": 3.7}, "lowest_mixture_of_other_formulas": [{"formula": "K2PuO4", "space_group": "I4/mmm", "share_of_atoms": 0.408, "formation_energy_eV_per_atom": -2.456, "structure_is_from": "the Materials Project"}, {"formula": "K2Pu2O7", "space_group": "P-1", "share_of_atoms": 0.367, "formation_energy_eV_per_atom": -2.598, "structure_is_by_analogy": true}, {"formula": "KBi3O5", "space_group": "P2_1/c", "share_of_atoms": 0.15, "formation_energy_eV_per_atom": -1.469, "structure_is_by_analogy": true}, {"formula": "PuO2", "space_group": "Fm-3m", "share_of_atoms": 0.075, "formation_energy_eV_per_atom": -3.613, "structure_is_from": "the Materials Project"}], "energy_above_that_mixture_meV_per_atom": 33}, "structure": {"cell": {"a": 7.407, "b": 7.42, "c": 7.426, "alpha": 109.55, "beta": 109.45, "gamma": 109.29}, "sites": [["K", "1a", 0, 0, 0], ["K", "1e", 0.5, 0.5, 0], ["K", "1f", 0.5, 0, 0.5], ["K", "1g", 0, 0.5, 0.5], ["Bi", "1b", 0, 0, 0.5], ["Pu", "1c", 0, 0.5, 0], ["Pu", "1d", 0.5, 0, 0], ["Pu", "1h", 0.5, 0.5, 0.5], ["O", "2i", 0.0121, 0.2645, 0.7812], ["O", "2i", 0.2414, 0.5101, 0.2549], ["O", "2i", 0.2504, 0.7457, 0.9991], ["O", "2i", 0.2641, 0.982, 0.7498], ["O", "2i", 0.2724, 0.2712, 0.5039], ["O", "2i", 0.4822, 0.2342, 0.2232]], "relaxed_in": "r²SCAN+U (U = 1 eV on Pu)", "before_relaxation": {"source": "a calculated one from the Alexandria database", "space_group": "Im-3m", "cell": {"a": 8.634}, "sites": [["K", "8c", 0.25, 0.25, 0.25], ["Bi", "2a", 0, 0, 0], ["Pu", "6b", 0, 0.5, 0.5], ["O", "12d", 0.25, 0, 0.5], ["O", "12e", 0.2688, 0, 0]]}}, "notes_on_the_results": {"notes": ["The crystal's relaxation began in space group Im-3m with 20 atoms in the primitive cell, and didn't keep that symmetry.", "Through its 6 O, Bi shares corners with 6 Pu. Through its 6 O, each Pu shares corners with 2 Bi and 4 Pu (Pu–O–Pu 173 to 178°). That count leaves out K.", "Occupations of the f shells' natural orbitals, out of 1 for each spin, with U = 1 eV on Pu: Pu3, majority 0.99, 0.98, 0.97, 0.54, 0.24, 0.22, 0.14 and minority 0.27, 0.17, 0.15, 0.09, 0.07, 0.05, 0.00; Pu2, majority 0.99, 0.98, 0.54, 0.44, 0.27, 0.22, 0.21 and minority 0.30, 0.26, 0.22, 0.15, 0.14, 0.09, 0.00; Pu1, majority 0.99, 0.97, 0.56, 0.43, 0.30, 0.23, 0.22 and minority 0.29, 0.24, 0.23, 0.14 × 2, 0.09, 0.00. These 5f orbitals are found without spin–orbit coupling, which would mix them, so the real states are combinations of them.", "The electrons with a U may settle in several states, and this is the lowest that a search found in this cell. The orbitals with a U have less symmetry than the starting structure, and the atoms were free to follow.", "Whether the band gap is direct is left open, since the calculated cell, of 40 atoms, is nearly 8 copies of a smaller one, whose bands it folds together."]}, "run_times": {"relaxation_and_ground_state": ["The learned potential PET-OMat, first guess at the structure, which DFT may not use (20 atoms): 7 s on 4 vCPUs (Intel Xeon).", "r²SCAN+U single point, 8 runs (20 atoms, 3×3×3 k-mesh, spin-polarised): 10 to 47 s each on 4 vCPUs (AMD EPYC), summing to 3.2 min.", "r²SCAN+U single point, 45 runs: from 11 s (20 atoms, 3×3×3 k-mesh, spin-polarised) to 6.6 min (20 atoms, 6×6×6 k-mesh, spin-polarised) on 16 vCPUs, summing to 74 min.", "r²SCAN+U search for the lowest filling of the orbitals, 4 runs (spin-polarised, light settings): from 88 s (20 atoms, 2×2×2 k-mesh) to 3.1 min (20 atoms, 8 k-points) on 4 vCPUs (AMD EPYC), summing to 8.5 min.", "r²SCAN+U relaxation, 20 runs (spin-polarised): from 40 s (20 atoms, 5×5×5 k-mesh, 4 steps) to 56 min (40 atoms, 90 k-points, 2 steps) on 16 vCPUs, summing to 4.6 h.", "r²SCAN+U relaxation, unconverged, 2 runs (spin-polarised, 30 steps): 14 min (20 atoms, 60 k-points) and 27 min (40 atoms, 32 k-points) on 16 vCPUs (AMD EPYC).", "r²SCAN+U single point, with its SCF unconverged (20 atoms, 3×3×3 k-mesh, spin-polarised): 57 s on 16 vCPUs (AMD EPYC).", "r²SCAN+U single point with band energies, 3 runs (40 atoms, spin-polarised): from 2.4 min (12 k-points, bands at 13 k-points) to 12 min (54 k-points, bands at 95 k-points) on 16 vCPUs (Intel Xeon), summing to 23 min.", "r²SCAN+U+SOC single point with band energies (40 atoms, 12 k-points, bands at 13 k-points): 30 min on 16 vCPUs (Intel Xeon).", "Together these used 119 vCPU-hours."]}}